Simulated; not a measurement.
{"formula": "CoBO3", "space_group": "P-1", "property": "orbital make-up of the electronic states", "method": {"name": "r²SCAN+U (U = 2.3 eV on Co), with Löwdin's projections of the states", "program": "our DFT code", "known_error": "In our tests on eleven compounds of Cr to Ni, VASP's U, which acts on other orbitals than our DFT code's, gave the d states 1 to 9 points more of the valence edge, in one made the lowest empty state another band's, and moved the d states' centre up by up to 0.4 eV and the anion's p down by up to 0.6 in the five where those were compared, while another choice of orbitals often changes a share by 10 to 60% of itself."}, "notes": ["Our DFT code projects the states on free atoms' orbitals, made orthogonal by Löwdin's method, and our own script averages over energy, so counts and shares are approximate.", "A shell's centre is the mean energy of the middle 80% of its filled states, over all its element's atoms, and its marks are the means around their 10% and 90% points. Its count includes its share of the bonds, so a formally empty shell has one too.", "What a shell has below the lowest energy that is counted, as in the 2s bands of N, O and F, is left out, so its count can be short.", "Energies are from the valence-band top, and states are counted down to −12 eV. A shell may have gaps between its marks, so its centre is a mean and needn't be a level. Weight in a distant band can pull a mark far out, and the centre too.", "The U lowers the filled states of the shell that it acts on and raises the empty ones, so these figures depend on its size.", "The shares of the highest filled and the lowest empty state are means over any states that are degenerate with them. Those within 0.3 eV can differ, since a flatter band nearby can outweigh that state.", "The rest of the states lies in shells that aren't named, such as most elements' outer s, or in no orbital, as between the atoms. Most metals' empty p shells aren't projected on, so their neighbours' counts and shares take in part of that weight.", "The remaining notes are on the crystal's structure and ground state.", "In our tests on oxides, the gap in r²SCAN with a U missed measured ones by 0.5 eV on average, and was about as often too wide as too narrow.", "r²SCAN+U can choose the wrong magnetic order, or give one to a crystal that really has none."], "caution": "The crystal's structure or ground state is in some doubt; see the notes after the results.", "structure": {"cell": {"a": 4.795, "b": 5.232, "c": 5.464, "alpha": 88.87, "beta": 73.07, "gamma": 65.32}, "sites": [["Co", "2i", 0.0596, 0.3487, 0.239], ["B", "2i", 0.3796, 0.7094, 0.2422], ["O", "2i", 0.1914, 0.9798, 0.2137], ["O", "2i", 0.237, 0.5515, 0.3861], ["O", "2i", 0.2937, 0.4076, 0.8804]], "relaxed_in": "r²SCAN+U (U = 2.3 eV on Co)", "starting_structure": "a calculated one from the Alexandria database"}, "values": {"filled_shells": {"Co 3d": {"electrons_per_atom": 6.8, "centre_eV": -4.24, "lower_mark_eV": -7.1, "upper_mark_eV": -1.0}, "B 2p": {"electrons_per_atom": 1.0, "centre_eV": -4.67, "lower_mark_eV": -6.7, "upper_mark_eV": -2.2}, "O 2p": {"electrons_per_atom": 5.0, "centre_eV": -3.09, "lower_mark_eV": -6.9, "upper_mark_eV": -0.6}}, "shares_within_0.3_eV_of_the_valence_band_top_percent": {"O 2p": 79, "Co 3d": 19, "the rest": 2}, "shares_within_0.3_eV_of_the_conduction_band_bottom_percent": {"Co 3d": 77, "O 2p": 20, "B 2p": 1, "the rest": 2}, "shares_of_the_highest_filled_state_percent": {"O 2p": 83, "Co 3d": 15, "the rest": 2}, "shares_of_the_lowest_empty_state_percent": {"Co 3d": 75, "O 2p": 21, "B 2p": 2, "the rest": 2}}, "ground_state": {"method": "r²SCAN+U", "program": "our DFT code", "energy_above_hull_meV_per_atom": 114, "magnetic_order": "antiferromagnetic", "kind_of_order_is_decided_in_this_method": false}, "notes_on_the_results": {"notes": ["The remaining notes are on the crystal's structure and ground state.", "Another structure of this formula, one built by analogy with a form of FeBO₃, in space group R-3c, lies 64 meV per atom below the crystal.", "The electrons with a U may settle in several states, and this is the lowest that a search found in this cell."]}, "run_times": {"this_property": ["Our DFT code, r²SCAN+U single point with density of states (20 atoms, 96 k-points, 864-point k-mesh for the density of states, spin-polarised): 1.7 min on 16 vCPUs (Intel Xeon)."]}}